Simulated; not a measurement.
{"reaction": "SiF3(OSiH3) → SiF2(OSiH3) + F", "what": "Loss of F from trifluoro(siloxy)silane as a radical, in the gas", "ligands": {"OSiH3": "siloxo"}, "about": "Each species is calculated as one uncharged molecule in vacuum, in its lowest form found, whatever its form in a real solid, liquid or vapour. Molecules are chosen to fill series, and some have never been made.", "series": ["Loss of X from Si(OSiH3)X3 as a radical, in the gas", "Loss of F from SiF3Z as a radical, in the gas"], "method": {"program": "The DFT code, in Gaussian basis sets, with all electrons and scalar relativity (X2C).", "structures": "Shapes, conformers and spins were searched with the learned potential OrbMol-v2. The lowest few of each spin were then relaxed in PBE0-D3(BJ), which also gave the harmonic vibrations. That used x2c-TZVPPall on C and H, and the energies' basis on other atoms.", "energies": "Single points on those structures, each with a search for lower electronic states, in x2c-TZVPPall (quadruple zeta from K on) with added diffuse functions, and with no counterpoise correction. Open shells are unrestricted, and so is a singlet where that lowers it. Each species has the spin that is lowest in ωB97M-V, which is the main method. ωB97M(2) is a double hybrid.", "CCSD(T)": "On restricted Hartree–Fock orbitals, in x2c-TZVPPall, plus MP2's change on going to x2c-QZVPPall with added diffuse functions. Hf to Hg instead have cc-pwCVTZ-PP and cc-pwCVQZ-PP, with core potentials. The valence is correlated, with any shells just under it, and the rest is frozen. It isn't extrapolated to a complete basis.", "thermal_terms": "An ideal gas at 1 bar, of rigid rotors with PBE0-D3(BJ)'s unscaled harmonic vibrations. The entropy of modes under about 100 cm⁻¹ is damped by Grimme's formula. Only one conformer counts, so entropies and free energies of floppy molecules are rough. All the methods share these terms, and the spin–orbit shift.", "charges_and_bond_orders": "Intrinsic charges and spin populations come from the DFT code's own form of intrinsic atomic orbitals, and bond orders are Wiberg–Mayer indices in similar orbitals.", "spin_orbit_coupling": "Only degenerate radicals' first-order lowering is counted, from their PBE0 orbitals, or for a free atom from the DFT code's built-in PBE atom."}, "check_against_measurements": "On 36 measured main-group bond enthalpies (nearly all to H, halogens or alkyls, and none of them to Ga or In), ωB97M-V is off by a mean of 10 kJ/mol (3.1%), and passes the marks that were set beforehand. Its changes between like molecules are 18% off, and 40 of the 40 clear ones have the right sign. The other methods' mean errors are PBE0-D3(BJ) 4.7% on 39, r²SCAN-D4 5.4% on 39, ωB97M(2) 3.3%, CCSD(T) 3.3% on 38. Cases that the two ωB97M functionals were probably fitted to don't count for those.", "check_of_the_search": "Of 139 random reactions that were searched again, with 2.5 times the effort and other random starts, 0 of 263 species and 2 of 32 saddles came out over 4 kJ/mol lower. The largest fall in a barrier was 41 kJ/mol (13%). The reaction enthalpies moved by a mean of 0.1 kJ/mol (0.04%). That leaves out 1 whose repeat hadn't ended.", "products_less_reactants": {"enthalpy_at_298_K_kJ_per_mol": {"ωB97M-V": 685.6, "PBE0-D3(BJ)": 657.2, "r²SCAN-D4": 666.8, "ωB97M(2)": 679.3, "CCSD(T)": 689.3}, "agreement": "The 5 values agree on its sign. They span 32 kJ/mol, or 5% of ωB97M-V's.", "its_parts_kJ_per_mol": {"ωB97M-V electronic energy": 693.7, "spin–orbit shift": -1.7, "PBE0-D3(BJ) zero-point energy": -10.7, "heating to 298 K": 4.2}, "PBE0-D3(BJ)_entropy_at_298_K_J_per_mol_K": 146, "ωB97M-V_Gibbs_energy_at_1_bar_kJ_per_mol": {"298 K": 642, "500 K": 612, "700 K": 582}, "D3(BJ)_dispersion's_part_of_PBE0's_value_kJ_per_mol": 1.4}, "the_broken_bond_in_PBE0-D3(BJ)": {"ligand": "F", "distances_Å": {"Si–F": 1.57}, "bond_order": 0.68, "relaxed_force_constant_N_per_m": 592, "ligand's_intrinsic_charge_e": -0.55, "ligand's_Bader_charge_e": -0.84, "electronic_energy_to_part_the_unrelaxed_fragments_kJ_per_mol": 668, "their_relaxation_afterwards_kJ_per_mol": {"the rest": -3, "the ligand": 0}}, "ceilings_on_the_rate": {"method": "A rough ceiling, as no path was searched: the equilibrium constant, times the rate at which the two products would rejoin if every collision of hard spheres 5 Å across did so, and at most kT/h. A barrier to rejoining, a change of spin or the need to line up makes the real rate lower, perhaps by powers of ten. It's the forward rate alone, in the high-pressure limit, so a small molecule at a reactor's pressure can be far slower, and a surface far faster. The rates aren't checked against measurements, and an error of 10 kJ/mol changes one 8-fold at 300 °C. The methods share their entropies, whose error can be tenfold too, and isn't in the spread.", "200 °C": {"log10_of_the_rate_per_s": {"ωB97M-V": -58.0, "PBE0-D3(BJ)": -54.9, "r²SCAN-D4": -55.9, "ωB97M(2)": -57.3, "CCSD(T)": -58.4}, "spread_across_methods_in_powers_of_ten": 3.5, "in_ωB97M-V": {"set_by": "the products' parting", "ΔH_kJ_per_mol": 687, "log10_of_the_prefactor_of_exp(−ΔH/RT)_per_s": 17.8}}, "300 °C": {"log10_of_the_rate_per_s": {"ωB97M-V": -44.8, "PBE0-D3(BJ)": -42.2, "r²SCAN-D4": -43.1, "ωB97M(2)": -44.3, "CCSD(T)": -45.2}, "spread_across_methods_in_powers_of_ten": 2.9, "in_ωB97M-V": {"set_by": "the products' parting", "ΔH_kJ_per_mol": 687, "log10_of_the_prefactor_of_exp(−ΔH/RT)_per_s": 17.8}}, "400 °C": {"log10_of_the_rate_per_s": {"ωB97M-V": -35.6, "PBE0-D3(BJ)": -33.4, "r²SCAN-D4": -34.1, "ωB97M(2)": -35.1, "CCSD(T)": -35.9}, "spread_across_methods_in_powers_of_ten": 2.5, "in_ωB97M-V": {"set_by": "the products' parting", "ΔH_kJ_per_mol": 687, "log10_of_the_prefactor_of_exp(−ΔH/RT)_per_s": 17.8}}}, "species": [{"species": "SiF3(OSiH3)", "name": "trifluoro(siloxy)silane", "formula": "H3F3OSi2", "spin": "singlet", "starts_relaxed": {"by the learned potential": 16, "by DFT, until clearly higher": 2}, "in_PBE0-D3(BJ)": {"bonds_to_the_centre": [{"ligand": "F", "count": 3, "distances_Å": {"Si–F": 1.57}, "bond_order": 0.68, "relaxed_force_constant_N_per_m": 592, "ligand's_intrinsic_charge_e": -0.55}, {"ligand": "OSiH3", "count": 1, "distances_Å": {"Si–O": 1.584}, "bond_order": 0.83, "relaxed_force_constant_N_per_m": 582, "ligand's_intrinsic_charge_e": -0.43}], "angles_degrees": {"F–Si–F": [108], "F–Si–O": [110, 111]}, "centre's_charge_e": {"intrinsic": 2.08, "Bader": 3.34}, "dipole_moment_D": 2.05, "highest_filled_level_eV": -9.7, "orbital_gap_eV": 9.01, "zero_point_energy_kJ_per_mol": 104.3, "entropy_at_298_K_J_per_mol_K": 381, "strongest_harmonic_infrared_bands_[cm⁻¹,km/mol]": [[974, 270], [994, 222], [1002, 225], [1198, 599], [2245, 170]], "atoms_Å": "Si 0.000 0.000 0.000; F 1.174 0.236 1.015; F -0.888 1.295 -0.012; F -0.875 -1.185 0.535; Si 1.372 -0.009 -2.834; O 0.547 -0.339 -1.448; H 0.913 1.291 -3.375; H 2.821 0.047 -2.531; H 1.086 -1.098 -3.792"}}, {"species": "SiF2(OSiH3)", "name": "difluoro(siloxo)silicon", "formula": "H3F2OSi2", "spin": "doublet", "⟨S²⟩_in_ωB97M-V": 0.751, "starts_relaxed": {"by the learned potential": 24, "by DFT, until clearly higher": 5}, "in_PBE0-D3(BJ)": {"bonds_to_the_centre": [{"ligand": "F", "count": 2, "distances_Å": {"Si–F": 1.586}, "bond_order": 0.71, "relaxed_force_constant_N_per_m": 535, "ligand's_intrinsic_charge_e": -0.55}, {"ligand": "OSiH3", "count": 1, "distances_Å": {"Si–O": 1.607}, "bond_order": 0.87, "relaxed_force_constant_N_per_m": 510, "ligand's_intrinsic_charge_e": -0.44}], "angles_degrees": {"F–Si–F": [107], "F–Si–O": [108, 110]}, "centre's_charge_e": {"intrinsic": 1.54, "Bader": 2.53}, "centre's_intrinsic_spin_population": 0.8, "dipole_moment_D": 1.98, "highest_filled_level_eV": -7.18, "orbital_gap_eV": 4.28, "zero_point_energy_kJ_per_mol": 93.7, "entropy_at_298_K_J_per_mol_K": 369, "strongest_harmonic_infrared_bands_[cm⁻¹,km/mol]": [[864, 124], [930, 136], [953, 156], [970, 352], [1138, 501]], "atoms_Å": "Si 0.000 0.000 0.000; F 0.251 -0.848 -1.317; F -1.537 0.407 -0.004; Si 1.488 2.686 0.653; O 0.916 1.319 -0.068; H 0.543 3.799 0.401; H 1.621 2.457 2.112; H 2.810 2.988 0.061"}}, {"species": "F", "name": "fluorine atom", "formula": "F", "smiles": "[F]", "spin": "doublet", "⟨S²⟩_in_ωB97M-V": 0.752}], "run_times": ["search over shapes, conformers and spins, with the learned potential OrbMol-v2, 2 runs (8 to 9 atoms): 17 to 28 s each on 4 vCPUs (AMD EPYC).", "PBE0-D3(BJ) relaxations and vibrations, in the DFT code, 3 runs (1 to 9 atoms): 4 to 312 s each on 4 vCPUs (AMD EPYC).", "single points in four functionals, with PBE0's charges and bond orders, in the DFT code, 3 runs (1 to 9 atoms): 3 to 44 s each on 4 vCPUs (AMD EPYC).", "CCSD(T) in a triple-zeta basis, and MP2 in a quadruple-zeta one, in the DFT code, 2 runs (8 to 9 atoms): 59 to 110 s each on 8 vCPUs (AMD EPYC).", "CCSD(T) in a triple-zeta basis, and MP2 in a quadruple-zeta one, in the DFT code (1 atoms): 4 s on 4 vCPUs (AMD EPYC).", "PBE0-D3(BJ) single points of the two unrelaxed fragments, in the DFT code (8 atoms): 5 s on 4 vCPUs (AMD EPYC)."]}